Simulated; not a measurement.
{"formula": "C25H28N2O12S2", "space_group": "P1", "property": "Bader charges", "method": {"name": "r²SCAN+rVV10, with Bader's analysis of the density", "program": "our DFT code", "known_error": "In our tests on over 100 crystals, our DFT code's and VASP's mean charges of an element differed by 0.01 e in the median, and by about 0.3 e at most, in perchlorates, where our DFT code's match a calculation with all the electrons."}, "notes": ["Sites are numbered by element in the order of the structure's list, and are given only where an element's atoms differ by 0.05 e or more.", "A Bader charge is not an oxidation state: in a salt it's usually smaller, and in an alloy it also counts how the atoms share the space.", "Our own script averages the atoms' charges, and gives any maximum of the density on a bond between two like atoms of a non-metal or metalloid to those atoms.", "The remaining notes are on the crystal's structure and ground state.", "In a crystal of molecules, the gap in r²SCAN+rVV10 was typically 35 to 45% narrower than by G₀W₀ in our tests."], "values": {"mean_charges_e": {"C": 0.27, "H": 0.19, "O": -1.29, "N": -1.4, "S": 3.18}, "charges_of_unlike_sites_e": {"C1": 0.37, "C2": -0.01, "C3": 1.62, "C4": 0.03, "C5": 1.68, "C6": 1.68, "C7": -0.02, "C8": 1.63, "C9": 0.38, "C10": -0.01, "C11": -0.03, "C12": -0.02, "C13": 0.01, "C14": -0.02, "C15": -0.02, "C16": -0.22, "C17": 0.0, "C18": 0.0, "C19": -0.22, "C20": -0.03, "C21": -0.02, "C22": 0.01, "C23": -0.02, "C24": -0.03, "C25": -0.01, "H1": 0.66, "H2": 0.02, "H3": 0.06, "H4": 0.05, "H5": 0.66, "H6": 0.06, "H7": 0.04, "H8": 0.65, "H9": 0.66, "H10": 0.03, "H11": 0.09, "H12": 0.07, "H13": 0.09, "H14": 0.49, "H15": 0.09, "H16": 0.11, "H17": 0.09, "H18": 0.1, "H19": 0.1, "H20": 0.09, "H21": 0.11, "H22": 0.09, "H23": 0.5, "H24": 0.0, "H25": 0.09, "H26": 0.06, "H27": 0.02, "H28": 0.09, "O1": -1.22, "O2": -1.25, "O3": -1.24, "O4": -1.24, "O5": -1.25, "O6": -1.22, "O7": -1.25, "O8": -1.39, "O9": -1.39, "O10": -1.39, "O11": -1.39, "O12": -1.25}, "mean_basin_volumes_Å3": {"C": 9.3, "H": 5.4, "O": 17.6, "N": 13.4, "S": 5.6}}, "structure": {"cell": {"a": 7.176, "b": 8.113, "c": 11.401, "alpha": 87.49, "beta": 84.78, "gamma": 84.92}, "sites": [["C", "1a", 0, 0, 0], ["C", "1a", -0.0078, 0.2484, 0.1283], ["C", "1a", 0.0334, 0.1529, 0.552], ["C", "1a", 0.106, 0.0925, 0.0842], ["C", "1a", 0.1206, 0.8494, 0.9529], ["C", "1a", 0.2388, 0.7672, 0.4032], ["C", "1a", 0.2451, 0.5147, 0.2846], ["C", "1a", 0.3247, 0.4641, 0.7975], ["C", "1a", 0.3571, 0.6131, 0.3602], ["C", "1a", 0.379, 0.3091, 0.7378], ["C", "1a", 0.4777, 0.3038, 0.632], ["C", "1a", 0.506, -0.0035, 0.6176], ["C", "1a", 0.5353, 0.1542, 0.5678], ["C", "1a", 0.5631, 0.8558, 0.5552], ["C", "1a", 0.6243, 0.1674, 0.4533], ["C", "1a", 0.6502, 0.8723, 0.4415], ["C", "1a", 0.6808, 0.0273, 0.3898], ["C", "1a", 0.6699, 0.5838, 0.9599], ["C", "1a", 0.706, 0.7391, 0.911], ["C", "1a", 0.7265, 0.4451, 0.8949], ["C", "1a", 0.7987, 0.7575, 0.7989], ["C", "1a", 0.8215, 0.46, 0.7823], ["C", "1a", 0.8563, 0.6181, 0.7354], ["C", "1a", 0.8797, 0.3114, 0.7174], ["C", "1a", 0.9784, 0.3075, 0.6116], ["H", "1a", 0.0732, 0.8525, 0.5323], ["H", "1a", 0.056, 0.2965, 0.2014], ["H", "1a", 0.1158, 0.4822, 0.3342], ["H", "1a", 0.1408, 0.007, 0.1573], ["H", "1a", 0.1625, 0.0679, 0.4093], ["H", "1a", 0.2087, 0.5872, 0.2058], ["H", "1a", 0.2392, 0.1232, 0.0379], ["H", "1a", 0.2005, 0.5477, 0.9419], ["H", "1a", 0.2811, 0.7687, 0.8206], ["H", "1a", 0.3297, 0.4014, 0.2594], ["H", "1a", 0.3356, 0.1987, 0.7856], ["H", "1a", 0.3952, 0.5373, 0.4371], ["H", "1a", 0.4413, 0.9834, 0.7066], ["H", "1a", 0.507, 0.7408, 0.224], ["H", "1a", 0.5203, 0.4193, 0.5903], ["H", "1a", 0.5412, 0.7347, 0.5953], ["H", "1a", 0.5973, 0.5719, 0.047], ["H", "1a", 0.6519, 0.2888, 0.4155], ["H", "1a", 0.6952, 0.3234, 0.9302], ["H", "1a", 0.7495, 0.0375, 0.3015], ["H", "1a", 0.8244, 0.8791, 0.761], ["H", "1a", 0.8383, 0.1952, 0.7586], ["H", "1a", 0.8493, 0.8625, 0.1302], ["H", "1a", 0.8486, 0.2238, 0.1595], ["H", "1a", 0.9267, 0.6324, 0.648], ["H", "1a", 0.9631, 0.0826, 0.9259], ["H", "1a", 0.9852, 0.345, 0.0589], ["H", "1a", 1.0211, 0.4185, 0.5643], ["O", "1a", 0.122, 0.1768, 0.447], ["O", "1a", 0.1197, 0.7143, 0.0055], ["O", "1a", 0.1334, 0.742, 0.501], ["O", "1a", 0.2207, 0.8776, 0.8532], ["O", "1a", 0.2451, 0.9008, 0.349], ["O", "1a", 0.2392, 0.4391, 0.9034], ["O", "1a", 0.3538, 0.6032, 0.7547], ["O", "1a", 0.5019, 0.8772, 0.0854], ["O", "1a", 0.6142, 0.0551, 0.9138], ["O", "1a", 0.7443, 0.5567, 0.4424], ["O", "1a", 0.8547, 0.7302, 0.2682], ["O", "1a", 1.0015, 0.0143, 0.5949], ["N", "1a", 0.5292, 0.6557, 0.2916], ["N", "1a", 0.8273, 0.9496, 0.0639], ["S", "1a", 0.6463, 0.9163, 0.9946], ["S", "1a", 0.7108, 0.6932, 0.3599]], "relaxed_in": "r²SCAN+rVV10", "starting_structure": "a measured one from the Crystallography Open Database"}, "ground_state": {"method": "r²SCAN+rVV10", "program": "our DFT code", "energy_above_hull_meV_per_atom": 206, "magnetic_order": "none"}, "notes_on_the_results": {"notes": ["The basins leave out 4% of the cell, where the density is under 0.001 electrons per bohr³."]}, "run_times": {"this_property": ["Our DFT code, r²SCAN+rVV10 single point with Bader charges (69 atoms, 72 k-points): 78 s on 16 vCPUs (AMD EPYC)."]}}